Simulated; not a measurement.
{"formula": "LaNi2Al9", "space_group": "I4_1/amd", "property": "orbital make-up of the electronic states", "method": {"name": "r²SCAN, with Löwdin's projections of the states", "program": "our DFT code", "known_error": "In our tests on 61 crystals, our DFT code and VASP agreed within 0.05 eV on a centre and 1 point on a share nine times in ten, but another choice of orbitals often changes a share by 10 to 60% of itself, and typically moves a centre by 0.1 eV, or by 0.3 for an early metal's d and 0.7 for a metal's p."}, "notes": ["Our DFT code projects the states on free atoms' orbitals, made orthogonal by Löwdin's method, and our own script averages over energy, so counts and shares are approximate.", "A shell's centre is the mean energy of the middle 80% of its filled states, over all its element's atoms, and its marks are the means around their 10% and 90% points. Its count includes its share of the bonds, so a formally empty shell has one too.", "Energies are from the Fermi level, and states are counted down to −12 eV, or −17 for La 5d and Al 3p. A shell may have gaps between its marks, so its centre is a mean and needn't be a level. Weight in a distant band can pull a mark far out, and the centre too.", "Densities of states are of both spins, and are converged to about 5%, except beside narrow peaks and in dips. Those at the Fermi level are averaged over about 0.1 eV, so beside a steep edge they take in its tail.", "The rest of the states lies in shells that aren't named, such as most elements' outer s, or in no orbital, as between the atoms. Most metals' empty p shells aren't projected on, so their neighbours' counts and shares take in part of that weight.", "The d shell of La is wide enough to take in part of the neighbours' states, so its weight in the filled states and at the Fermi level can be too high.", "The f shell of La is empty in the free atom, so its count is mixed in from other states, and its weight in the filled states and at the Fermi level depends much on the projection."], "values": {"filled_shells": {"La 5d": {"electrons_per_atom": 2.4, "centre_eV": -2.76, "lower_mark_eV": -6.6, "upper_mark_eV": -0.4}, "La 4f": {"electrons_per_atom": 0.2, "centre_eV": -1.38, "lower_mark_eV": -4.3, "upper_mark_eV": -0.1}, "Ni 3d": {"electrons_per_atom": 8.9, "centre_eV": -2.72, "lower_mark_eV": -4.0, "upper_mark_eV": -1.5}, "Al 3p": {"electrons_per_atom": 2.2, "centre_eV": -4.3, "lower_mark_eV": -8.6, "upper_mark_eV": -1.1}}, "states_at_the_fermi_level_per_eV_per_atom": 0.41, "mean_states_per_eV_per_atom_in_ranges_from_the_fermi_level": {"−1.5 to 0 eV": 0.34, "−0.3 to 0 eV": 0.37, "0 to 0.3 eV": 0.43, "0 to 1.5 eV": 0.47}, "shares_at_the_fermi_level_percent": {"Al 3p": 39, "Ni 3d": 16, "La 5d": 12, "La 4f": 4, "the rest": 29}, "states_at_the_fermi_level_per_eV_per_atom_of_its_element": {"La 5d": 0.6, "La 4f": 0.21, "Ni 3d": 0.39, "Al 3p": 0.22}}, "structure": {"origin_choice": 2, "cell": {"a": 10.541, "c": 6.978}, "sites": [["La", "4a", 0, 0.75, 0.125], ["Ni", "8d", 0, 0, 0.5], ["Al", "4b", 0, 0.25, 0.375], ["Al", "32i", 0.1232, 0.051, 0.1905]], "relaxed_in": "r²SCAN", "starting_structure": "a calculated one from the Alexandria database"}, "ground_state": {"method": "r²SCAN", "program": "our DFT code", "energy_above_hull_meV_per_atom": 29, "magnetic_order": "none"}, "notes_on_the_results": {"notes": ["Within 1.5 eV of the Fermi level the density of states, per eV and atom and averaged over about 0.1 eV, is highest (0.52) at the upper end of that range. Within 1.5 eV of the Fermi level it is lowest (0.26) at the lower end of that range."]}, "run_times": {"this_property": ["Our DFT code, r²SCAN single point with density of states (24 atoms, 6×6×6 k-mesh, 11×11×11 k-mesh for the density of states): 37 s on 16 vCPUs (AMD EPYC)."]}}